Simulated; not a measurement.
{"property": "capture of carriers at a defect's level", "host": "wurtzite AlN", "formula": "AlN", "space_group": "P6_3mc", "defect": "Ca on a site of Al next to Sc on a site of Al", "symbol": "Ca_Al–Sc_Al", "level": "(+1/0)", "series": ["Capture at the levels of Ca_Al–Sc_Al in wurtzite AlN", "Capture at the (+1/0) level of Ca_Al in wurtzite AlN, alone and with a neighbouring defect", "Capture at the (+1/0) level of Sc_Al in wurtzite AlN, alone and with a neighbouring defect"], "method": "Every value is calculated by DFT, and not measured, in our plane-wave PAW DFT code. Each is under its method's name: the screened hybrid HSE06; DD-r²SCAN, which is r²SCAN with a share of 1/ε∞ = 0.236 of unscreened exact exchange; the middle-range hybrid HISS; or plain r²SCAN, whose gap is too narrow. The cell has 160 sites, on r²SCAN's lattice, with one mean-value k-point and smooth cutoffs centred on 480 eV (HSE06 and HISS) and 510 eV (DD-r²SCAN and r²SCAN). Each charge's start came from a search of many sites, shapes and spins in r²SCAN and HSE06, on an earlier build. HSE06 relaxed those starts. To find two states that a downhill path joins, one charge's structure is then given the other charge and relaxed. Each method relaxed both states at those spins, and followed each along the line through the minima, with closed shells kept unpolarised. Lower electronic states were searched for at both minima's structures, and not at the other points. The points take a looser SCF tolerance than the default, which moved a test's energy by under 0.2 meV. Where the carrier leaves its orbital on the defect, the difference of the two curves is extended as a straight line. Levels have Kumagai and Oba's correction (Phys. Rev. B 89, 195205), and count from that method's own band edges. The ions beyond the cell are added, as a second vibration that a point charge displaces, to the relaxation energies, Huang–Rhys factors, light, barriers and cross-sections. Cross-sections follow Alkauskas, Yan and Van de Walle (Phys. Rev. B 90, 075202), on each method's anharmonic curves. All take HSE06's electron–phonon coupling with the bands within 26 meV of the edge, uncorrected for the cell's charge, and a point charge's Sommerfeld factor at HSE06's harmonic mean mass. That analysis is by our own code. There is no spin–orbit coupling, dispersion term, vibrational entropy or narrowing of the gap by vibrations.", "lab_check": {"result": "This kind missed most of the marks that were set before it was compared with measurements. Only its levels passed. The figures are HSE06's, mostly for Si, Ge and GaN, and no gate oxide or silicon nitride was checked.", "levels": "Passed in HSE06 and DD-r²SCAN, and missed in the other two. 55 of 57 were found, and missed by 0.13 eV on average (10% of the gap), and by up to 0.67. DD-r²SCAN's missed by 0.13, HISS's by 0.18 and r²SCAN's by 0.28. Differences within a host missed by 0.14 eV, which is 90% of their mean size, though those over 0.2 eV had the right sign in 93% of pairs. The only three in oxides (Ga₂O₃ and ZnO) were all about 0.4 eV too shallow (34 to 71% of their depth). HSE06's gaps of GaN and AlN are 8% too narrow, and the other hybrids' 5 to 16% too wide. Oxides' gaps may be further off.", "relaxation_energies": "Missed. 20 were too large by 0.17 eV on average (53% of the measured mean), as an offset and not a factor, and the other hybrids' were larger still. In GaN about 0.07 eV of that comes from how the measured ones are defined. Changes within a host were good to 28%, and those over 0.1 eV had the right sign in 96% of pairs. Ten phonon energies were 37% too low, largely as they leave out the ions beyond the cell.", "light": "Missed. All 16 energies were too low, by 0.45 eV on average (17%; DD-r²SCAN's missed by 12% and HISS's by 11%) and by up to 1.3 in ZnO, though changes over 0.2 eV within a host all had the right sign. Ten widths in GaN were within 11% on average, but their order was unreliable.", "cross_sections": "Missed badly. 30 of 44 got a value. The 16 that release under three times their relaxation energy were off by a median factor of 10, and by up to 10⁵. The other 14 were off by a median factor of about 6,000, and by up to 10¹⁰ or more, nearly all too low, as were all 7 at attractive centres.", "barriers": "Missed. The cross-sections' own had a value for only 11, which missed by 0.02 eV on average, or as much as their size. Of the 16 classical barriers on the curves, 8 were under 0.1 eV, and the rest were 0.12 to 2.3 eV. So a high barrier or a small cross-section here doesn't show that the real capture is slow."}, "known_error": "A random sample, of 69 levels of 25 defects, was repeated in HSE06 in a cell about twice as large, at one k-point. In gaps over 2 eV the levels moved by 0.3% of the gap on average, the relaxation energies by 1.5% of their mean and the barriers by 5% of theirs. In narrower gaps those were 1.3%, 7% and 27%, the last mostly in a few cases. Cross-sections typically moved under twofold, but at worst by over 10⁵ (in Ge). By the later, fuller set of those repeats, about one in nine distances between the minima, and one in seven Huang–Rhys factors, moved by 10% or more. Searching 26 crossings in all coordinates changed their barriers by about 20% of their mean, and lowered 5 by over 0.1 eV. In a small cell, VASP's HSE06 repeated 172 sums of the two relaxation energies to 0.3% of their mean in the wider gaps, and to 0.5% in the narrower. In one more it ended in another electronic state, and was 55% higher. A barrier that rests on an extended curve is rough. Searching 61 defects again, with three times the random moves, found a lower state at 7 of their 183 stable charges (4%).", "definitions": "Q is the mass-weighted distance along the straight line from the higher charge's minimum (x = 0) to the lower's (x = 1). A charge's relaxation energy is its energy at the other's structure above its own minimum. Its phonon energy is from the cell's curvature along Q about that minimum, and its Huang–Rhys factor counts the phonons in its relaxation. A barrier on the curves is the least classical energy at which the two states meet, with the carrier at its band's edge. Tunnelling or a crossing off the line can make a real activation energy far lower, and a repulsive centre's field adds to it. Marcus's is (released − λ)²/4λ, for the mean relaxation energy λ, where the two are within twofold. A capture is inverted if it releases more than the final charge's relaxation energy. Light's energies are vertical ones, between the level and that band's edge. They're given where they lie in the gap and both charges keep the carrier on the defect, and don't show that it glows. A width is at half height, for a Gaussian. It takes one vibration along the line for all those in the cell, and so is narrower than they would give wherever soft and stiff ones both take part. A cross-section is for direct capture by many phonons alone, into one final structure, and is the coefficient over √(3kT/m), with the density-of-states mass. It leaves out capture through excited or hydrogen-like states, other vibrations, Auger capture and light, so a real one can be far larger. The carrier is taken to be in its band, though many oxides trap holes by themselves. A host's atom between the sites, with an empty site beside it, has sometimes just swung aside by about 1 Å, with its bonds whole. A small v is a vacancy.", "notes_with_values_in_HSE06_unless_they_name_another_method": ["Some of these results are doubtful; see the notes after them."], "band_gap_eV": {"HSE06": 5.59, "DD-r²SCAN": 6.65, "HISS": 6.62, "r²SCAN": 4.91}, "level_above_valence_band_eV": {"HSE06": 0.46, "DD-r²SCAN": 1.0, "HISS": 0.9, "r²SCAN": 0.04}, "distance_between_the_minima_u½Å": {"HSE06": 1.4, "DD-r²SCAN": 1.43, "HISS": 1.45, "r²SCAN": 1.06}, "longest_move_of_an_atom_Å": {"HSE06": 0.13, "DD-r²SCAN": 0.14, "HISS": 0.14, "r²SCAN": 0.09}, "part_of_each_relaxation_energy_from_ions_beyond_the_cell_eV": 0.2, "states": [{"charge": 1, "net_spin_μB": 2, "structure_in_HSE06": "One Ca lies on a 4-fold site of Al, with 5 N at 2.18 to 2.75 Å. One Sc lies on a 4-fold site of Al, with 4 N at 2.01 to 2.07 Å. Those two atoms are 3.26 Å apart.", "relaxation_is_a_rough_one_from_an_extended_curve_in": "r²SCAN", "relaxation_energy_eV": {"HSE06": 0.69, "DD-r²SCAN": 0.82, "HISS": 0.89, "r²SCAN": 0.39}, "phonon_energy_meV": {"HSE06": 48, "DD-r²SCAN": 50, "HISS": 52, "r²SCAN": 44}, "Huang_Rhys_factor": {"HSE06": 12.0, "DD-r²SCAN": 14.0, "HISS": 15.0, "r²SCAN": 6.2}}, {"charge": 0, "net_spin_μB": 1, "structure_in_HSE06": "One Ca lies on a 4-fold site of Al, with 5 N at 2.17 to 2.82 Å. One Sc lies on a 4-fold site of Al, with 4 N at 1.99 to 2.07 Å. Those two atoms are 3.22 Å apart.", "relaxation_energy_eV": {"HSE06": 0.68, "DD-r²SCAN": 0.85, "HISS": 0.92, "r²SCAN": 0.43}, "phonon_energy_meV": {"HSE06": 51, "DD-r²SCAN": 54, "HISS": 55, "r²SCAN": 45}, "Huang_Rhys_factor": {"HSE06": 11.0, "DD-r²SCAN": 14.0, "HISS": 15.0, "r²SCAN": 7.0}}], "electron_capture": {"reaction": "Ca_Al–Sc_Al(+1) + e⁻ → Ca_Al–Sc_Al(0)", "centre": "attractive", "energy_released_eV": {"HSE06": 5.14, "DD-r²SCAN": 5.65, "HISS": 5.71, "r²SCAN": 4.86}, "barrier_rests_on_an_extended_curve_in": "DD-r²SCAN, HISS and r²SCAN", "barrier_on_the_curves_eV": {"HSE06": "not found, as the level stops moving", "DD-r²SCAN": "over 2.5", "HISS": "over 2.5", "r²SCAN": "over 2.5"}, "Marcus's_barrier_eV": {"HSE06": "over 2.5", "DD-r²SCAN": "over 2.5", "HISS": "over 2.5", "r²SCAN": "over 2.5"}, "emitted_light_eV": {"HSE06": 4.45, "DD-r²SCAN": 4.8, "HISS": 4.79, "r²SCAN": 4.43}, "its_width_at_0_K_eV": {"HSE06": 0.42, "DD-r²SCAN": 0.53, "HISS": 0.57, "r²SCAN": 0.41}, "absorbed_light_that_frees_the_carrier_eV": {"DD-r²SCAN": 6.47, "HISS": 6.61}, "doubts_on_the_cross_section": "An attractive centre often captures much faster through its hydrogen-like states.", "direct_multiphonon_cross_section_at_300_K_cm²": {"DD-r²SCAN": "under 1e-24", "HISS": "under 1e-24", "r²SCAN": "under 1e-24"}, "in_HSE06": {"coupling_eV_per_u½Å": 0.0013, "coupling_taken_at": "Ca_Al–Sc_Al(+1)", "Sommerfeld_factor_at_300_K": 11.0}}, "hole_capture": {"reaction": "Ca_Al–Sc_Al(0) + h⁺ → Ca_Al–Sc_Al(+1)", "centre": "neutral", "energy_released_eV": {"HSE06": 0.46, "DD-r²SCAN": 1.0, "HISS": 0.9, "r²SCAN": 0.04}, "barrier_rests_on_an_extended_curve_in": "HSE06 and DD-r²SCAN", "barrier_on_the_curves_eV": {"HSE06": 0.03, "DD-r²SCAN": 0.01, "HISS": 0.0, "r²SCAN": 0.09}, "Marcus's_barrier_eV": {"HSE06": 0.02, "DD-r²SCAN": 0.01, "HISS": 0.0, "r²SCAN": 0.08}, "emitted_light_eV": {"DD-r²SCAN": 0.17}, "absorbed_light_that_frees_the_carrier_eV": {"HSE06": 1.14, "DD-r²SCAN": 1.85, "HISS": 1.83, "r²SCAN": 0.48}, "direct_multiphonon_cross_section_at_300_K_cm²": {"HSE06": 1.3e-16, "DD-r²SCAN": 2.6e-16, "HISS": 2.9e-16, "r²SCAN": 1e-17}, "its_range_among_the_hybrids_in_decades": 0.3, "in_HSE06": {"coupling_eV_per_u½Å": 0.0072, "coupling_taken_at": "Ca_Al–Sc_Al(+1)", "Sommerfeld_factor_at_300_K": 1.0, "coefficient_at_300_K_cm³_per_s": 1.2e-09, "cross_section_cm²": {"150 K": 1.9e-16, "450 K": 1.1e-16}, "its_activation_energy_near_300_K_eV": -0.01}}, "agreement_between_methods": {"the_level_lies": {"in the gap's lower half": "HSE06, DD-r²SCAN, HISS and r²SCAN"}, "the_lower_barrier_on_the_curves_is": {"the hole's": "DD-r²SCAN, HISS and r²SCAN"}, "the_electron's_capture_is": {"inverted": "HSE06, DD-r²SCAN, HISS and r²SCAN"}, "the_hole's_capture_is": {"not inverted": "HSE06 and r²SCAN", "inverted": "DD-r²SCAN and HISS"}, "range_of_λ_among_the_hybrids_as_percent_of_its_mean": 27}, "atoms_in_HSE06": {"orbital_that_takes_the_carrier": "By Löwdin's projections at x = 0.5 and one k-point, which can make like atoms differ, it has 59% on N7 (mostly p), 5% on N9 (mostly p) and 5% on N10 (mostly p), and 5% on the half of the atoms that is furthest from the defect.", "bonds_and_near_distances_that_change_most_Å_from_+1_to_0": ["Al1–N7 1.941 → 1.841", "N7–Al3 1.904 → 1.826", "Al2–N7 1.906 → 1.829", "N8–Ca1 2.755 → 2.823", "N7–Ca1 2.218 → 2.168", "Al1–N8 1.898 → 1.938"], "columns": "atom | place at x = 0, in Å from the defect's middle | move to x = 1, in Å | moments at x = 0 and 1, in μB | Bader charges likewise", "nearest_atoms": ["Ca1 | 0.00 -0.95 -1.32 | -0.07 0.02 0.05 | 0.14 0.07 | 1.45 1.44", "Sc1 | 0.00 0.95 1.32 | 0.01 0.01 0.01 | 0.00 0.00 | 1.93 1.92", "N1 | 0.00 -1.01 0.89 | -0.01 0.02 0.06 | 0.01 0.00 | -2.22 -2.22", "N2 | -1.70 1.93 0.74 | 0.00 0.00 0.00 | 0.00 0.00 | -2.35 -2.35", "N3 | 1.70 1.93 0.74 | 0.01 0.00 0.00 | 0.00 0.00 | -2.35 -2.35", "N4 | 0.00 0.95 3.39 | 0.00 0.01 0.01 | 0.00 0.00 | -2.35 -2.35", "N5 | 0.00 1.19 -1.71 | 0.00 0.03 -0.01 | 0.02 0.01 | -2.37 -2.39", "N6 | -1.91 -1.95 -1.84 | -0.03 -0.01 -0.01 | 0.65 0.64 | -1.79 -1.80", "N7 | 1.91 -1.96 -1.84 | -0.11 0.06 0.05 | 0.65 0.02 | -1.79 -2.38", "N8 | 0.00 -0.85 -4.07 | -0.01 0.00 -0.02 | 0.02 0.01 | -2.46 -2.47", "Al1 | 1.62 -1.79 -3.75 | 0.00 0.00 0.13 | 0.02 0.00 | 2.48 2.48", "Al2 | 1.60 -3.67 -1.07 | 0.02 0.09 -0.04 | 0.02 0.00 | 2.48 2.48", "Al3 | 3.22 -0.81 -1.07 | -0.07 -0.06 -0.04 | 0.02 0.00 | 2.48 2.48", "N9 | 3.15 -4.47 -1.71 | 0.01 -0.02 0.01 | 0.05 0.00 | -2.44 -2.48", "N10 | 4.69 -1.75 -1.71 | 0.02 0.00 0.01 | 0.06 0.01 | -2.44 -2.48"]}, "curves_in_HSE06": {"columns": "x | Q in u½Å | the cell's energy in eV above its own minimum, of Ca_Al–Sc_Al(+1) | of Ca_Al–Sc_Al(0). Brackets mark a point that the curve leaves out, as one charge's electrons are changing their state there or before it, and a dash one that wasn't obtained.", "points": ["-2.27 | -3.18 | 2.577 | –", "-1.64 | -2.30 | 1.388 | –", "-1.06 | -1.49 | 0.594 | (1.328)", "-0.51 | -0.72 | 0.140 | 0.793", "0.00 | 0.00 | 0.000 | 0.483", "0.25 | 0.35 | 0.034 | 0.307", "0.50 | 0.70 | 0.133 | 0.145", "0.75 | 1.05 | 0.293 | 0.037", "1.00 | 1.40 | (0.490) | 0.000", "1.49 | 2.09 | (0.723) | 0.150", "1.97 | 2.76 | – | 0.608", "2.46 | 3.45 | – | 1.406", "2.97 | 4.17 | – | 2.605"]}, "host_crystal": {"primitive_cell_Å": ["3.1071 0.0000 0.0000", "-1.5536 2.6908 0.0000", "0.0000 0.0000 4.9789"], "supercell_matrix": [[-4, 0, 0], [1, -2, 2], [2, 5, 0]], "nearest_image_Å": 12.4, "means_over_directions_in_r²SCAN": {"optical_permittivity": 4.24, "static_permittivity": 8.23, "mean_longitudinal_optical_phonon_meV": 113}, "masses_of_one_band_and_valley_in_HSE06": {"electron": {"density_of_states": 0.3, "harmonic_mean": 0.3}, "hole": {"density_of_states": 1.6, "harmonic_mean": 0.64}}}, "notes_on_the_results": {"notes_with_values_in_HSE06_unless_they_name_another_method": ["This Ca_Al–Sc_Al(+1) lies 0.04 eV above the lowest that was found at that charge. The level between the two charges' lowest states is at 0.50 eV from the valence band's edge.", "In HSE06 the level stops moving along the line before it reaches the conduction band. An excited state, which an extended curve may follow, or other motions could still take it there, so this doesn't show that electrons are captured slowly.", "In HSE06 the carrier moves to other atoms on the way to the conduction band, and the curves follow it. Its first orbital might still reach the band.", "In HSE06 the carrier changes its orbital on the defect between the minima. The curves keep to one orbital, so barriers beyond that change are less sure.", "In r²SCAN the carrier moves to other atoms on the way to the conduction band, and the curves follow it. Its first orbital might give a lower barrier."]}, "run_times": ["HSE06 relaxation and search for lower electronic states in our DFT code, 3 runs (160 atoms): 23 to 31 s each on one H100.", "HSE06 in our DFT code: both charges' relaxations, the points of both curves, and the searches for lower electronic states (160 atoms): 144 s on one H100.", "HSE06 relaxation of the perfect supercell, and band edges in the primitive cell, in our DFT code (160 atoms): 16 s on one H200.", "HSE06 electron–phonon couplings with the band edges in our DFT code (160 atoms): 152 s on one H100.", "DD-r²SCAN in our DFT code: both charges' relaxations, the points of both curves, and the searches for lower electronic states (160 atoms): 196 s on one H100.", "DD-r²SCAN relaxation of the perfect supercell, and band edges in the primitive cell, in our DFT code (160 atoms): 17 s on one H200.", "HISS in our DFT code: both charges' relaxations, the points of both curves, and the searches for lower electronic states (160 atoms): 208 s on one H100.", "HISS relaxation of the perfect supercell, and band edges in the primitive cell, in our DFT code (160 atoms): 34 s on one H200.", "r²SCAN in our DFT code: both charges' relaxations, the points of both curves, and the searches for lower electronic states (160 atoms): 749 s on 32 vCPUs (AMD EPYC 9755).", "r²SCAN relaxation of the perfect supercell, and band edges in the primitive cell, in our DFT code (160 atoms): 12 s on one H200."]}